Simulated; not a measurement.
{"formula": "CaAg2O4", "space_group": "Pbcm", "property": "orbital make-up of the electronic states", "method": {"name": "r²SCAN, with Löwdin's projections of the states", "program": "our DFT code", "known_error": "In our tests on 61 crystals, our DFT code and VASP agreed within 0.05 eV on a centre and 1 point on a share nine times in ten, but another choice of orbitals often changes a share by 10 to 60% of itself, and typically moves a centre by 0.1 eV, or by 0.3 for an early metal's d and 0.7 for a metal's p."}, "notes": ["Our DFT code projects the states on free atoms' orbitals, made orthogonal by Löwdin's method, and our own script averages over energy, so counts and shares are approximate.", "A shell's centre is the mean energy of the middle 80% of its filled states, over all its element's atoms, and its marks are the means around their 10% and 90% points. Its count includes its share of the bonds, so a formally empty shell has one too.", "What a shell has below the lowest energy that is counted, as in the 2s bands of N, O and F, is left out, so its count can be short.", "Energies are from the valence-band top, and states are counted down to −12 eV. A shell may have gaps between its marks, so its centre is a mean and needn't be a level. Weight in a distant band can pull a mark far out, and the centre too.", "The shares of the highest filled and the lowest empty state are means over any states that are degenerate with them. Those within 0.3 eV can differ, since a flatter band nearby can outweigh that state.", "The rest of the states lies in shells that aren't named, such as most elements' outer s, or in no orbital, as between the atoms. Most metals' empty p shells aren't projected on, so their neighbours' counts and shares take in part of that weight.", "The empty d shell of Ca is projected on for the shares, and not for the counts.", "The d shell of Ca is wide enough to take in part of the neighbours' states, so its weight in the filled states can be too high.", "The remaining notes are on the crystal's structure and ground state.", "In our tests on oxides and fluorides of Cu or Ag that is beyond divalent, the gap in r²SCAN was typically 45 to 65% narrower than HSE06's, which may itself be too wide."], "values": {"filled_shells": {"Ag 4d": {"electrons_per_atom": 9.1, "centre_eV": -3.86, "lower_mark_eV": -5.8, "upper_mark_eV": -1.1}, "O 2p": {"electrons_per_atom": 5.0, "centre_eV": -2.2, "lower_mark_eV": -5.4, "upper_mark_eV": -0.4}}, "shares_within_0.3_eV_of_the_valence_band_top_percent": {"O 2p": 72, "Ag 4d": 23, "Ca 3d": 2, "the rest": 3}, "shares_within_0.3_eV_of_the_conduction_band_bottom_percent": {"O 2p": 52, "Ag 4d": 38, "Ca 3d": 2, "the rest": 8}, "shares_of_the_highest_filled_state_percent": {"O 2p": 77, "Ag 4d": 22, "the rest": 2}, "shares_of_the_lowest_empty_state_percent": {"O 2p": 49, "Ag 4d": 40, "Ca 3d": 2, "the rest": 9}}, "structure": {"cell": {"a": 3.419, "b": 10.872, "c": 9.808}, "sites": [["Ag", "8e", 0.1497, 0.1139, 0.0697], ["Ca", "4d", 0.3802, 0.8505, 0.25], ["O", "4c", 0.4857, 0.25, 0], ["O", "4d", 0.123, 0.2001, 0.25], ["O", "8e", 0.1366, 0.0432, 0.6181]], "relaxed_in": "r²SCAN", "starting_structure": "a calculated one from the Materials Project"}, "ground_state": {"method": "r²SCAN", "program": "our DFT code", "energy_above_hull_meV_per_atom": 44, "magnetic_order": "none"}, "notes_on_the_results": {"notes": ["The remaining notes are on the crystal's structure and ground state.", "The crystal lies 44 meV per atom above another structure of this formula, one from the Materials Project in space group I4_1/a."]}, "run_times": {"this_property": ["Our DFT code, r²SCAN single point with density of states, 2 runs (28 atoms, 72 k-points, 480-point k-mesh for the density of states): 29 to 91 s each on 16 vCPUs.", "Of these, the runs added for the analysis of the shells (methods run: r²SCAN) used 7.7 vCPU-minutes.", "Of these, the runs added for the analysis of the band edges (methods run: r²SCAN) used 24 vCPU-minutes.", "A calculation may also rest on runs that weren't added for it."]}}